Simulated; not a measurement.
{"formula": "MgZr(SO4)3", "space_group": "R3c", "property": "Pockels effect", "method": {"name": "r²SCAN perturbation theory for χ⁽²⁾, the Raman tensors, the Born charges and the vibrations at Γ, in a clamped cell at 0 K and at low optical frequency", "program": "The DFT code, with our own scripts for combining those by Veithen, Gonze and Ghosez's formula", "known_error": "In our tests on ten bulk crystals with gaps over 1.5 eV in r²SCAN, a main entry was typically 16% from the measured one and 0.6 to 1.3 times it, but three or four times off against films of AlN and GaN, and other entries were rougher."}, "notes": ["r is in Voigt's notation, with x along a and z along c. Symmetry gives the entries that aren't listed, and all change sign in the inverted crystal.", "Each largest value is over all polarisations of the light and directions of the field. The field's sense, which isn't given, is the one that makes r positive, and its parts' signs follow that.", "A field E changes the refractive index n by −n³rE/2.", "The remaining notes are on the crystal's structure and ground state.", "The gap in r²SCAN is typically 20 to 30% too narrow, by our tests."], "structure": {"cell": {"a": 8.748, "c": 22.494}, "sites": [["Mg", "6a", 0, 0, -0.001], ["Zr", "6a", 0, 0, 0.2116], ["S", "18b", 0.0112, 0.2922, 0.1026], ["O", "18b", 0.0264, 0.2077, 0.7625], ["O", "18b", 0.0325, 0.2071, 0.0507], ["O", "18b", 0.1548, 0.4639, 0.8232], ["O", "18b", 0.1613, 0.4651, 0.1124]], "relaxed_in": "r²SCAN", "starting_structure": "a calculated one from the Materials Project"}, "values": {"largest_r_pm_per_V": 2.74, "largest_n3r_pm_per_V": 11.3, "largest_n3r_over_the_permittivity_along_the_field_pm_per_V": 1.56, "of_the_largest_r": {"light_polarised": "at θ = 85° from z and φ = −30° from x", "field": "at θ = 38° from z and φ = −30° from x", "electrons_part_pm_per_V": 0.74, "ions_part_pm_per_V": 2.0, "clamped_permittivity_along_the_field": 7.21, "vibrations_that_give_most": [{"frequency_cm-1": 131, "part_pm_per_V": 0.75, "kinetic_energy": "58% on O, 23% on S and 19% on Zr"}, {"frequency_cm-1": 285, "part_pm_per_V": 0.56, "kinetic_energy": "66% on O and 31% on Zr"}]}, "r_pm_per_V": {"r13": -2.19, "r22": -1.59, "r33": 1.58, "r51": -0.59}, "electrons_parts_pm_per_V": {"r13": -0.46, "r22": -0.55, "r33": 0.84, "r51": -0.48}, "ions_parts_pm_per_V": {"r13": -1.73, "r22": -1.05, "r33": 0.74, "r51": -0.11}, "refractive_indices_for_light_polarised": {"across c": 1.602, "along c": 1.581}}, "ground_state": {"method": "r²SCAN", "program": "dft", "energy_above_hull_meV_per_atom": 0, "magnetic_order": "none"}, "notes_on_the_results": {"notes": ["The electrons' response keeps r²SCAN's own gap, which is about 4.8 eV on its k-mesh, though a mesh can miss the band edges. The cell is clamped, as above its acoustic resonances, so the part that a piezoelectric strain adds is left out.", "The product n³r is largest for about the same light and field as r.", "The ratio of n³r to the clamped permittivity along the field is largest for about the same light and field as r."]}, "run_times": {"this_property": ["r²SCAN DFPT Raman tensors and χ⁽²⁾ with their ground state (34 atoms, 2×2×2 k-mesh, further k-points of its own for the field's response): 64 s on 16 vCPUs (AMD EPYC).", "r²SCAN DFPT Γ-point phonons, permittivity and Born charges with their ground state (34 atoms, 25 k-points, further k-points of its own for the field's response): 1.9 min on 16 vCPUs (AMD EPYC).", "Together these used 48 vCPU-minutes."]}}